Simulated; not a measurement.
{"formula": "Ca5V3O13", "space_group": "P6_3/m", "property": "electric field gradients and quadrupole couplings", "method": {"name": "r²SCAN", "program": "dft", "known_error": "In our tests on 74 crystals, none a known magnet or with a U, 83 quadrupole couplings lay typically 10% from the measured ones, but small ones can be far off, and in four salts with nearly degenerate d orbitals Fe's Mössbauer splittings were mostly 1.6 to 3 times too large."}, "notes": ["The gradients are for atoms at rest. Vzz is the tensor's principal value of largest size. A coupling is the size of eQVzz/h, for the isotope's tabulated quadrupole moment Q (Stone, IAEA, INDC(NDS)-0833, 2021). A site's number counts its element's sites in the structure's order.", "The gradients are those of the magnetic state, whose order, uneven filling of the orbitals or slight distortion can give a site a gradient or an asymmetry that the structure's symmetry forbids. Where it makes a site's atoms differ, the largest is given. An NQR line leaves out the hyperfine field of that order, which would split it.", "The remaining notes are on the crystal's structure and ground state.", "Where the moments lie on non-metals, the gap in r²SCAN can be far narrower than a hybrid functional's.", "r²SCAN can choose the wrong magnetic order, or give one to a crystal that really has none."], "caution": "Some of these results are doubtful; see the notes after them.", "structure": {"cell": {"a": 9.872, "c": 6.879}, "sites": [["Ca", "4f", "1/3", "2/3", 0.0027], ["Ca", "6h", 0.2534, 0.0135, 0.25], ["V", "6h", 0.4037, 0.3733, 0.25], ["O", "2a", 0, 0, 0.25], ["O", "6h", 0.1649, 0.6642, 0.25], ["O", "6h", 0.5313, 0.1369, 0.25], ["O", "12i", 0.0884, 0.3396, 0.5545]], "relaxed_in": "r²SCAN", "starting_structure": "a calculated one from the Materials Project"}, "values": {"sites": {"Ca1": {"Vzz_1e21_V_per_m2": -3.42, "asymmetry": 0.0, "isotope": "43Ca", "quadrupole_coupling_size_MHz": 3.37, "highest_NQR_line_MHz": 0.722}, "Ca2": {"Vzz_1e21_V_per_m2": -2.59, "asymmetry": 0.9, "isotope": "43Ca", "quadrupole_coupling_size_MHz": 2.55, "highest_NQR_line_MHz": 0.5}, "V": {"Vzz_1e21_V_per_m2": -2.61, "asymmetry": 0.65, "Vzz_axis": "at right angles to c (towards a neighbouring O)", "isotope": "51V", "quadrupole_coupling_size_MHz": 3.28, "highest_NQR_line_MHz": 0.672}, "O1": {"Vzz_1e21_V_per_m2": 27.3, "asymmetry": 0.0, "isotope": "17O", "quadrupole_coupling_size_MHz": 16.9, "highest_NQR_line_MHz": 5.07}, "O2": {"Vzz_1e21_V_per_m2": 0.98, "asymmetry": 0.75, "isotope": "17O", "quadrupole_coupling_size_MHz": 0.609, "highest_NQR_line_MHz": 0.168}, "O3": {"Vzz_1e21_V_per_m2": 1.75, "asymmetry": 0.5, "isotope": "17O", "quadrupole_coupling_size_MHz": 1.08, "highest_NQR_line_MHz": 0.31}, "O4": {"Vzz_1e21_V_per_m2": -1.66, "asymmetry": 0.5, "isotope": "17O", "quadrupole_coupling_size_MHz": 1.03, "highest_NQR_line_MHz": 0.295}}}, "ground_state": {"method": "r²SCAN", "program": "dft", "energy_above_hull_meV_per_atom": 9, "magnetic_order": "antiferromagnetic"}, "notes_on_the_results": {"notes": ["By Löwdin's projections, V's d orbitals hold 3.30 electrons, and dxy + dx²−y² − (dxz + dyz)/2 − dz² is −0.03, with z along the axis of Vzz. These counts move charge from anions to cations, so they compare only between sites with like neighbours, and to about 0.03 electron. A positive imbalance makes Vzz more positive, but uneven p orbitals, which aren't counted, often outweigh it.", "Where the asymmetry is near 1, Vzz's sign and axis say little.", "The remaining notes are on the crystal's structure and ground state.", "The crystal's relaxation began in space group P6_3 with 42 atoms in the primitive cell, and ended within 0.03 Å of the higher symmetry of space group P6_3/m."]}, "run_times": {"this_property": ["r²SCAN single point with electric field gradients (42 atoms, 96 k-points, spin-polarised): 60 s on 16 vCPUs (AMD EPYC).", "r²SCAN single point (42 atoms, 96 k-points, spin-polarised): 73 s on 16 vCPUs (AMD EPYC).", "Together these used 35 vCPU-minutes."]}}